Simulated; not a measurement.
{"formula": "Ta2Fe", "space_group": "I4/mmm", "property": "plasma frequency and Fermi velocity", "method": {"name": "r²SCAN", "program": "The DFT code and BoltzTraP2 26.3.1", "known_error": "In our tests on 28 metals, its plasma frequencies missed the measured ones by 13% in the median and were mostly too high, most of all in the magnets Fe and FeSn, at 1.7 and 2.6 times the measured."}, "notes": ["BoltzTraP2 interpolated the bands from 387 irreducible k-points. The sums over the Fermi surface are at 300 K, without spin–orbit coupling. The plasma frequency is Drude's, unscreened. All electrons are taken to have one mean free path λ, which isn't calculated. Correlations that make electrons heavier are left out.", "These are the figures of the magnetic order that is given, and can change much with that order.", "The remaining notes are on the crystal's structure and ground state.", "r²SCAN puts the magnetic metals Cr, Fe and Co too low in energy beside many of their compounds, so one that has been made can seem unstable, most of all where that element is among its competing phases.", "r²SCAN can give a metal moments that are too large, or that the real one lacks, and can choose the wrong order."], "structure": {"cell": {"a": 3.098, "c": 9.851}, "sites": [["Ta", "4e", 0, 0, 0.3446], ["Fe", "2a", 0, 0, 0]], "relaxed_in": "r²SCAN", "starting_structure": "a calculated one from the Alexandria database"}, "values": {"plasma_frequency_eV": 4.6, "rms_fermi_velocity_1e5_m_per_s": 5.78, "resistivity_times_mean_free_path_1e-16_ohm_m2": 14.6, "lowest_plasma_frequency_eV": 3.83, "highest_plasma_frequency_eV": 4.93, "resistivity_times_mean_free_path_along_best_axis_1e-16_ohm_m2": 12.6, "resistivity_times_mean_free_path_along_worst_axis_1e-16_ohm_m2": 21.2, "spin_polarisation_of_current_percent": -7}, "ground_state": {"method": "r²SCAN", "program": "dft", "energy_above_hull_meV_per_atom": 24, "magnetic_order": "ferromagnetic"}, "notes_on_the_results": {"notes": ["The plasma frequency is 4.93 eV in the ab plane and 3.83 along c, with a root mean square of 4.60.", "The resistivity times λ is 12.6 × 10⁻¹⁶ Ω m² in the ab plane and 21.2 along c, with a harmonic mean of 14.6.", "The mean plasma frequency is 3.14 eV for the majority spin and 3.36 eV for the minority spin, which add in squares. In these sums the two spins have 0.19 and 0.19 states per eV and atom, with root-mean-square velocities of 5.52 and 6.03 × 10⁵ m/s. With one relaxation time, the current's spin polarisation is 7%, in favour of the minority spin."]}, "run_times": {"this_property": ["r²SCAN single point with band energies, 2 runs (3 atoms, 4,608 k-points, spin-polarised): 22 s (bands at 161 k-points) and 36 s (bands at 320 k-points) on 4 vCPUs (AMD EPYC).", "r²SCAN single point with band energies (3 atoms, 4,608 k-points, bands at 387 k-points, spin-polarised): 12 s on 16 vCPUs (AMD EPYC).", "BoltzTraP2, band interpolation and Boltzmann transport, 2 runs (3 atoms, 8 bands): 16 s (161 irreducible k-points) and 16 s (387 irreducible k-points) on 4 vCPUs (AMD EPYC).", "Together these used 9.2 vCPU-minutes."]}}